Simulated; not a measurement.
{"property": "XPS core-level shifts at a defect", "host": "silicon", "formula": "Si", "space_group": "Fd-3m", "defect": "an interstitial Ag", "symbol": "Ag_i(+1)", "charge": 1, "series": ["Core-level shifts of the host's atoms around an interstitial guest in silicon"], "method": "Every value is calculated by DFT, and not measured, in the plane-wave PAW program VASP 6.6.1. The cell has 216 sites, on a lattice from r²SCAN in our DFT code, with one mean-value k-point, a cutoff of 320 eV and the PAW files Ag and Si_GW. The start is the lowest state of this charge in an earlier search of many sites, shapes and spins, in r²SCAN and HSE06. Its relaxation is in the meta-GGA r²SCAN, as a closed shell. That state's bonds, charges and core levels are used to choose at most three atoms, within 5.5 Å of the defect. On that structure, r²SCAN, the screened hybrid HSE06 and the GGA PBEsol give each one's binding energy as the difference of two total energies (ΔSCF), without and with a whole core hole. Its electron leaves the cell, the valence electrons relax, and the atoms and the other core electrons are held. The hole has no spin, and there is no spin–orbit coupling. Such an energy holds a constant of the PAW file, so only its shift is given, from a reference in the same supercell. Our own code aligns each cell with the perfect one by its far atoms' core levels, and takes out the potential of a charged defect's images, as Kumagai and Oba's point charges (Phys. Rev. B 89, 195205) in the crystal's calculated static permittivity. The warm-ups start from neutral atoms' density, which in a charged cell draws a harmless warning from VASP's mixer (BRMIX).", "definitions": "A positive shift is to a higher binding energy. It's that between two peaks of one sample, with one Fermi level, in the limit of few defects. A defect that moves the Fermi level also moves all the peaks together, which isn't counted. A charged defect's own potential is counted, with no screening by free carriers or by a nearby defect of the other sign. The initial-state part is from the Kohn–Sham core level in the ground state, and the screening part is the rest, which is negative where the electrons screen the hole better than at the reference. The final state is the one that an SCF with a closed shell reached, and there are no satellites, widths or intensities. Few atoms lie beside a dilute defect, so a shift doesn't show that its peak could be seen. A small v is a vacancy.", "lab_check": "This method missed its lab check, whose mark was a mean miss of 25%. On 36 shifts of a host's atom with one or two known bonds changed, r²SCAN's mean miss was 0.63 eV, or 56% of the measured shifts' mean size (59% in HSE06 and 52% in PBEsol). Of the 34 that were measured at 0.3 eV or more, it gave 33 the right sign and 1 almost no shift, but it gave the smaller shift of Si–H in silicon the wrong sign. All are lines of O, C, Si, Ge or As, so no metal's line was checked, and none was measured at a lone defect in a bulk crystal. They are of the same bond at a surface, at an interface or in a film, where its strain, screening and charge differ. Our shift was too large in 13 of the 14 where our defect was charged (mostly O–H), and too small in 15 of the 22 where it was neutral. On 6 shifts between two forms of a guest, mostly in heavily doped or implanted samples, r²SCAN's mean miss was 2.55 eV (89%), with every sign right. Most of that miss is from two shifts in SiO₂ between forms of opposite charge, which it made about 2.5 times too large.", "known_error": "In our tests in r²SCAN, a cell about twice as large moved 35 shifts at 16 charged defects by a mean 0.02 eV (1.5% of their mean size) and at most 0.08, and 12 shifts at 6 neutral ones by a mean 0.04 eV (6%) and at most 0.15, at a deep defect in silicon. A cutoff of 600 eV with harder PAW files for the light elements moved 20 shifts by a mean 0.01 eV (0.7%). Like atoms' core levels in the perfect cells differ by up to 0.04 eV, and mostly by under 0.01, so a shift of under 0.1 eV means little. Searching 47 defects again, with three times the random moves, found a state that was over 0.1 eV lower at 5 of their 154 stable charges (3%), all in oxides.", "notes": ["Ag's own line isn't given, as this defect is the reference for Ag's other forms in this crystal.", "With one k-point, atoms that should be alike beside a deep defect in silicon can differ in their places and shifts, and the most shifted of them is the one given. ", "In our tests on a few gas molecules, the frozen core of this PAW file for Si made Si 2p shifts about 10% larger than all-electron ΔSCF's in PySCF with bonds to F or Cl, and about 20% with bonds to O."], "lines": [{"line": "Si 2p", "atom": "Si5", "which": "the Si whose bonds the defect changes most, or one of several such, which is on or near a site of its own, 2.5 Å from the nearest part of the defect", "neighbours_in_r²SCAN": "4 Si at 2.33 to 2.44 Å and 1 Ag at 2.50 Å", "against": "the line of Si in the perfect crystal", "shift_eV": {"r²SCAN": 0.55, "HSE06": 0.56, "PBEsol": 0.51}, "agreement_between_methods": "The three methods agree on the sign. They span 0.05 eV, or 9% of their mean size.", "parts_in_r²SCAN_eV": {"initial_state": 0.63, "screening": -0.08}, "alignment_and_images_included_in_r²SCAN_eV": 0.26, "reference_sites_in_r²SCAN": [{"neighbours": "4 Si at 2.36 Å"}]}], "structure_in_r²SCAN": {"shape": "One Ag lies between the sites, with 10 Si at 2.49 to 2.79 Å.", "largest_force_eV_per_Å": 0.01, "triplet_above_the_closed_shell_at_this_structure_and_k_point_eV": 1.0, "nearest_and_most_shifted_atoms": {"columns": "atom, x, y and z (Å from the defect's middle), and initial-state shift (eV; Si 2p) from its own site in the perfect crystal, or for one of the defect's own atoms from its reference", "rows": ["Ag1 0.000 0.000 0.000 –", "Si2 1.439 1.440 -1.440 +0.63", "Si3 -1.449 -1.448 -1.432 +0.63", "Si4 1.432 -1.448 1.449 +0.63", "Si5 -1.448 1.433 1.448 +0.63", "Si6 2.775 -0.004 0.005 +0.51", "Si7 -0.005 -0.004 -2.775 +0.51", "Si8 -0.004 2.775 0.004 +0.51", "Si9 -0.008 -2.787 0.008 +0.50", "Si10 -0.007 -0.007 2.787 +0.50", "Si11 -2.788 -0.007 0.007 +0.50", "Si12 4.094 -1.381 -1.369 +0.26", "Si13 1.369 -1.381 -4.094 +0.26", "Si14 4.094 1.370 1.381 +0.26", "Si15 -1.382 1.370 -4.094 +0.26", "Si16 1.369 4.095 1.381 +0.26"]}, "primitive_cell_Å": ["0.0000 2.7221 -2.7221", "-2.7221 -2.7221 0.0000", "0.0000 2.7221 2.7221"], "supercell_matrix": [[-3, -6, -3], [-3, 0, 3], [-3, 0, -3]], "nearest_image_Å": 16.3}, "run_times": ["r²SCAN relaxation in VASP, with core levels and a triplet's single point (217 atoms): 634 s on 16 vCPUs (AMD EPYC).", "r²SCAN relaxation of the perfect cell in VASP, with core levels and Bader charges (216 atoms): 466 s on 16 vCPUs (AMD EPYC).", "r²SCAN single point in VASP, and its Bader charges in critic2 (216 atoms): 447 s on 16 vCPUs (Intel Xeon).", "r²SCAN single points without a core hole and with each, in VASP, from a semilocal warm-up, 2 runs (216 to 217 atoms): 488 to 814 s each on 16 vCPUs (AMD EPYC, Intel Xeon).", "HSE06 single point without a core hole, in VASP, from a semilocal warm-up, 2 runs (216 to 217 atoms): 1,101 to 1,251 s each on 16 vCPUs (AMD EPYC).", "HSE06 single point with a core hole, in VASP, from a semilocal warm-up, 2 runs (216 to 217 atoms): 870 to 1,371 s each on 16 vCPUs (AMD EPYC).", "PBEsol single points without a core hole and with each, in VASP, from a semilocal warm-up, 2 runs (216 to 217 atoms): 297 to 386 s each on 16 vCPUs (AMD EPYC).", "PBEsol single point without a core hole, in VASP, from a semilocal warm-up (216 atoms): 156 s on 16 vCPUs (AMD EPYC)."]}